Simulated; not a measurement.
{"formula": "CsIn7S9", "space_group": "Pmmn", "property": "relaxed structure and formation energy", "method": {"name": "r²SCAN+rVV10", "program": "dft"}, "notes": ["A learned potential took the relaxation's first steps, and DFT finished it. No distortion of lower symmetry was looked for, except any that an order of spins or orbitals brings, so the crystal may be unstable against one.", "The hull is built from a list of measured and predicted phases of these elements, in the same method. Most of those were relaxed by a learned potential and then loosely by DFT, which in a few left the potential's cell as it was.", "A label such as In1 counts that element's sites, in the structure's order.", "The formation energy is relative to bcc Cs, fcc In and orthorhombic S₈.", "Our list of phases has no other structure of this formula, so none was compared.", "The gap in r²SCAN+rVV10 is typically 20 to 30% too narrow, by our tests."], "values": {"formation_energy_eV_per_atom": -0.862, "energy_above_hull_meV_per_atom": 0, "cohesive_energy_eV_per_atom": 3.63, "band_gap_eV": 2.02, "gap_is_direct": false, "least_direct_gap_eV": 2.07, "density_g_per_cm3": 4.65, "volume_Å3_per_atom": 25.72, "magnetic_order": "none", "dimensions_of_bonding": 3, "is_polar": false, "nearest_neighbours_Å": {"In–S": 2.42, "Cs–S": 3.38}, "neighbours": {"Cs": "9 S (1 at 3.38, 4 at 3.69 and 4 at 3.82 Å)", "In1": "4 S (2 at 2.42 and 2 at 2.49 Å) [InS₄ tetrahedron, angles 95 to 113°]", "In2 and In3": "3 S at 2.49 to 2.57 Å and 1 In at 2.75 Å [InS₃, with angles of 93, 94, 100 and 101°]", "In4": "6 S at 2.60 to 2.66 Å [InS₆ octahedron, angles 83 to 98°]", "S1": "2 In at 2.42 Å (108° apart) and 1 Cs at 3.38 Å", "S2": "3 In (1 at 2.53 and 2 at 2.60 Å)", "S3": "4 In (1 at 2.49, 1 at 2.64 and 2 at 2.66 Å)", "S4": "3 In (2 at 2.55 and 1 at 2.65 Å) and 2 Cs at 3.82 Å", "S5": "3 In (1 at 2.49 and 2 at 2.57 Å) and 2 Cs at 3.69 Å"}, "shortest_distances_of_other_pairs_Å": {"Cs–Cs": 3.92}, "lowest_mixture_of_other_formulas": [{"formula": "CsIn3S5", "space_group": "P2/m", "share_of_atoms": 0.529, "formation_energy_eV_per_atom": -0.992, "structure_is_by_analogy": true}, {"formula": "InS", "space_group": "Pnnm", "share_of_atoms": 0.471, "formation_energy_eV_per_atom": -0.706, "structure_is_from": "the Materials Project"}], "energy_above_that_mixture_meV_per_atom": -5}, "structure": {"origin_choice": 2, "cell": {"a": 3.924, "b": 24.737, "c": 9.008}, "sites": [["Cs", "2a", 0.25, 0.25, 0.121], ["In", "2b", 0.25, 0.75, 0.3461], ["In", "4e", 0.25, 0.0994, 0.4441], ["In", "4e", 0.25, 0.1185, 0.7453], ["In", "4e", 0.25, 0.5364, 0.8409], ["S", "2a", 0.25, 0.25, 0.4958], ["S", "4e", 0.25, 0.0061, 0.3301], ["S", "4e", 0.25, 0.0593, 0.9696], ["S", "4e", 0.25, 0.6324, 0.7115], ["S", "4e", 0.25, 0.6758, 0.1592]], "relaxed_in": "r²SCAN+rVV10", "before_relaxation": {"source": "a calculated one from the Materials Cloud three-dimensional crystals database, as copied in the data set Massive Atomic Diversity", "space_group": "Pmmn", "origin_choice": 2, "cell": {"a": 3.922, "b": 24.725, "c": 8.971}, "sites": [["Cs", "2a", 0.25, 0.25, 0.1233], ["In", "2b", 0.25, 0.75, 0.3451], ["In", "4e", 0.25, 0.0986, 0.4465], ["In", "4e", 0.25, 0.1189, 0.7475], ["In", "4e", 0.25, 0.5358, 0.8389], ["S", "2a", 0.25, 0.25, 0.4957], ["S", "4e", 0.25, 0.0052, 0.3321], ["S", "4e", 0.25, 0.059, 0.9714], ["S", "4e", 0.25, 0.6316, 0.7091], ["S", "4e", 0.25, 0.6762, 0.1564]]}}, "notes_on_the_results": {"notes": ["Through its 3 to 6 S, each In shares edges with 0 to 6 In, and corners with 2 to 7 In (In–S–In 100 to 130°). That count leaves out Cs.", "The relaxed crystal is itself among the listed phases, one from OQMD.", "No moments survive from a start with parallel spins.", "The band gap is indirect, from a point near k = (0.07, 0, 0.5) to a point near k = (0, 0, 0.31). At their nearest, the two edges' k-points lie 0.18 Å⁻¹ apart. The least direct gap lies at a point near k = (0, 0, 0.33). Here k is in the reciprocal axes of the conventional cell."], "on_the_method": {"known_error": "On compounds with a large volume per atom in our tests, it missed measured formation enthalpies by 0.06 eV per atom and volumes by 1.7% on average. Its competing phases and elements may have used any of our builds. Put on one zero, their energies agreed within 0.13 meV per atom in nine of ten, but about one magnetic run in fifty ended in another state."}}, "run_times": {"relaxation_and_ground_state": ["The learned potential PET-MAD, first guess at the structure, which DFT may not use (34 atoms): 15 s on 4 vCPUs (AMD EPYC).", "r²SCAN+rVV10 single point, 2 runs (34 atoms): 16 s (18 k-points, spin-polarised) and 17 s (42 k-points) on 16 vCPUs (AMD EPYC).", "r²SCAN+rVV10 relaxation (34 atoms, 18 k-points, 6 steps): 18 s on 16 vCPUs (AMD EPYC).", "r²SCAN+rVV10 single point with band energies, 2 runs (34 atoms, 18 k-points): 23 s (bands at 29 k-points) and 30 s (bands at 51 k-points) on 16 vCPUs (AMD EPYC).", "Together these used 29 vCPU-minutes."]}}